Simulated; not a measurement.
{"material": "amorphous SiO₂/largely crystalline HfO₂ with an oxide layer of 75% B and 25% Ce", "family": "dipole layers between amorphous silica and largely crystalline hafnia", "design": {"dopant": "B", "codopant": "Ce", "share": 25}, "added_cations_1e14_per_cm2": {"B": 5.44, "Ce": 1.81}, "method": "Learned potentials made this structure. NEP89 quenched the two films, and PET-MAD relaxed them, and then, with every mass set to 25 u, melted the middle of the stack at 5000 K, held it at 3200 K for 4.5 ps, cooled it to 1400 K in 9 ps and then to 100 K, and relaxed it. r²SCAN at 500 eV (PAW, Γ point, dipole correction) then relaxed it for up to 12 steps, towards 0.12 eV/Å. Atoms tagged 0 stayed where the potentials put them, and those tagged 2 moved as one body. The undoped stacks' and crystalline oxides' values were calculated beforehand in the DFT code, with the same PAW files. A threshold shift is the vacuum step of a blank, which is the same stack with a layer of HfO₂, less this stack's.", "check_against_measurements": "This method missed its check: for six elements, differences between mean shifts were 0.32 V off, where 0.25 was allowed and predicting no change gives 0.44. That supports a large change's direction, and not its size. The other quantities are unchecked. No measured shift was compared for B. No measured shift was compared for Ce.", "limits": "There is no silicon channel, gate metal or fixed charge, and the layer was put at the interface by hand. The potentials have no explicit long-range electrostatics. PET-MAD's energies favour large dipoles more than r²SCAN's do, so it probably exaggerates differences between layers. The slab's free faces can set its gap. The melt's height is fixed by an assumed volume for each oxide, which the added thickness mostly repeats.", "note": "This is one small glass. Its step scatters from glass to glass by 0.6 to 1.2 V, depending on the layer, so only the mean of many is a prediction. A state's shares are as the DFT code divides it among the atoms, and another division would give other shares.", "zero_of_the_shifts": "The blank only adds HfO₂ to HfO₂, which should shift nothing, yet its vacuum step lies 0.26 ± 0.05 V from that of the stack with no layer, for an unknown cause. So the zero of these shifts is unsure by about that much, and those from the blank were mostly more negative than the measured ones.", "threshold_shift_of_all_cells_V": {"mean": -0.508, "standard_error": 0.073, "cells": 122, "mean_from_the_stack_with_no_layer": -0.241}, "r2SCAN": {"vacuum_step_hafnia_less_silica_eV": -1.451, "slab_gap_eV": 2.321, "highest_filled_state_shares": {"O": 0.87, "Si": 0.0, "Hf": 0.02, "B": 0.01, "Ce": 0.1}, "lowest_empty_state_shares": {"O": 0.04, "Si": 0.0, "Hf": 0.0, "B": 0.0, "Ce": 0.96}, "threshold_shift_V": -0.374, "largest_force_left_eV_per_angstrom": 0.037, "dopants": {"B": {"effective_coordination_number": 2.98, "oxygen_bond_angstrom": 1.371, "share_of_its_oxygens_on_Si": 0.33, "share_of_its_oxygens_on_Hf": 0.4}, "Ce": {"effective_coordination_number": 4.66, "oxygen_bond_angstrom": 2.197, "share_of_its_oxygens_on_Si": 0.1, "share_of_its_oxygens_on_Hf": 0.8}}, "Si_O_Si_bridges": 45, "oxygens_on_one_Si": 6, "O_O_bonds": 0}, "structure_from_the_learned_potentials": {"cell_angstrom": [10.5, 10.5, 29.0], "elements": "O Si O O O O O O Si Si O O O Si O O O Si O O Si O O O Si Si O Si Si Si Si O O O O O O Si Si O Si O Si O O O O O Si Si O O O Si O O O Si O O Si O Si O O Si Si O O O O O Hf O O O Hf O O O O O O O O O Hf O Hf O O O O O O O Hf O O O O O Hf O Hf O O O Hf O Hf Hf Hf O O O Hf O Hf Hf O O O Hf Hf O Hf O Hf O O Hf O O O Hf O Hf Hf Hf O Hf O O O B O O B B O O O O Ce B O B O O O Ce O B O", "tags": "110000110001111101010001101100011000100010010101110001001001010101101000212111222211222212122122111221111212222212121111211221222122111112122111111111111111111111111", "positions_angstrom": [[0.696, 5.0, 11.411], [0.758, 1.19, 9.418], [7.84, 9.416, 5.785], [8.157, 5.403, 7.574], [1.144, 0.239, 6.032], [3.814, 4.537, 5.772], [8.145, 9.123, 10.022], [6.808, 0.86, 9.818], [5.002, 1.686, 6.307], [2.759, 5.348, 6.735], [5.724, 2.92, 5.561], [4.653, 1.71, 12.84], [5.67, 8.964, 10.468], [4.698, 0.343, 13.764], [8.862, 4.384, 12.388], [5.66, 7.004, 12.336], [7.448, 3.324, 9.083], [9.597, 5.428, 11.392], [1.737, 1.59, 8.154], [10.176, 0.06, 14.928], [8.158, 5.497, 5.947], [0.932, 2.723, 5.834], [3.029, 6.828, 6.153], [9.164, 5.154, 9.866], [8.786, 8.536, 11.487], [9.995, 9.21, 8.837], [10.396, 8.46, 10.267], [1.108, 3.398, 11.506], [6.322, 9.556, 6.351], [4.019, 7.942, 6.769], [8.679, 4.283, 8.625], [5.194, 5.668, 10.145], [9.097, 6.941, 11.765], [1.177, 5.092, 6.634], [6.14, 9.698, 7.969], [0.122, 8.522, 5.789], [9.482, 0.859, 17.774], [4.744, 5.787, 8.631], [5.435, 4.437, 6.016], [9.903, 0.354, 8.887], [4.695, 5.874, 11.684], [5.652, 0.36, 5.691], [0.051, 3.935, 6.412], [4.786, 4.408, 12.369], [9.838, 3.474, 7.806], [5.09, 2.719, 10.38], [8.956, 8.503, 7.825], [1.359, 0.149, 10.601], [0.775, 9.352, 11.389], [6.193, 2.261, 9.256], [4.578, 7.365, 8.206], [5.369, 8.294, 5.937], [9.338, 4.465, 5.458], [5.876, 8.587, 12.043], [8.583, 6.984, 5.547], [2.973, 9.179, 6.678], [0.526, 2.589, 10.194], [1.333, 9.26, 6.636], [5.412, 1.902, 7.852], [9.865, 9.578, 12.246], [9.041, 8.372, 6.203], [4.82, 9.511, 12.816], [1.845, 1.586, 6.534], [7.448, 8.896, 12.452], [5.596, 4.886, 7.578], [4.314, 2.935, 11.812], [6.685, 9.781, 9.509], [3.397, 1.702, 6.124], [1.824, 8.419, 12.137], [3.217, 5.222, 8.318], [0.969, 8.95, 8.192], [6.674, 5.241, 5.317], [6.476, 7.835, 23.256], [2.101, 3.081, 16.411], [10.432, 6.096, 23.63], [4.256, 4.338, 17.986], [8.052, 6.364, 17.968], [0.94, 9.866, 18.726], [2.374, 9.592, 23.677], [5.178, 9.584, 23.626], [2.692, 4.337, 21.853], [10.473, 4.348, 21.666], [3.929, 9.546, 20.037], [6.073, 1.07, 17.496], [2.374, 6.087, 23.671], [7.948, 0.838, 21.866], [6.474, 0.836, 23.253], [7.62, 9.589, 23.683], [0.028, 4.147, 19.53], [10.479, 0.839, 21.67], [8.102, 9.703, 16.135], [10.424, 2.6, 23.62], [2.698, 0.837, 21.862], [3.212, 6.541, 11.71], [5.229, 7.829, 21.668], [7.951, 7.842, 21.872], [6.247, 9.672, 16.834], [4.151, 9.597, 16.43], [9.574, 6.091, 19.721], [5.222, 4.334, 21.66], [2.368, 2.592, 23.672], [3.477, 0.902, 18.265], [5.214, 0.945, 19.444], [9.328, 9.585, 20.115], [10.122, 9.797, 16.721], [10.481, 7.853, 21.677], [6.719, 7.708, 17.509], [7.945, 4.343, 21.86], [3.812, 6.086, 22.143], [7.615, 2.589, 23.672], [9.063, 6.092, 22.156], [1.224, 4.341, 23.25], [3.093, 6.079, 18.104], [5.227, 0.831, 21.665], [4.224, 7.773, 18.068], [5.177, 6.08, 23.622], [5.544, 7.823, 19.554], [9.219, 2.594, 20.005], [2.907, 9.367, 18.224], [0.016, 8.005, 19.503], [5.173, 2.587, 23.619], [8.968, 5.696, 16.302], [1.836, 7.55, 18.857], [1.23, 7.842, 23.26], [1.225, 0.841, 23.254], [4.168, 6.063, 19.999], [3.814, 9.588, 22.148], [7.62, 6.085, 23.681], [9.058, 2.592, 22.146], [9.591, 8.001, 17.745], [10.43, 9.6, 23.641], [3.809, 2.588, 22.142], [9.776, 3.983, 17.673], [6.497, 2.544, 19.563], [6.252, 9.667, 19.02], [10.313, 0.854, 19.589], [1.772, 4.716, 18.818], [6.47, 4.336, 23.248], [2.806, 2.838, 18.274], [9.067, 9.592, 22.16], [2.699, 7.84, 21.865], [5.619, 4.412, 19.525], [4.02, 2.697, 20.026], [6.768, 6.237, 19.738], [1.189, 2.336, 19.39], [9.839, 4.688, 16.446], [2.34, 4.641, 14.563], [8.101, 2.186, 15.629], [2.468, 7.273, 12.599], [3.052, 10.014, 15.685], [5.981, 0.205, 14.76], [7.016, 4.564, 17.941], [1.858, 9.734, 16.336], [2.692, 3.081, 11.606], [8.314, 0.532, 14.208], [2.479, 5.976, 14.875], [0.182, 2.833, 12.724], [9.307, 3.102, 12.667], [3.244, 0.186, 14.516], [0.258, 4.352, 15.51], [8.416, 2.11, 12.79], [7.772, 2.511, 17.578], [2.402, 6.985, 13.925], [1.581, 3.955, 15.524], [2.634, 6.318, 16.184]]}, "structure_after_r2SCAN": {"cell_angstrom": [10.5, 10.5, 29.0], "elements": "O Si O O O O O O Si Si O O O Si O O O Si O O Si O O O Si Si O Si Si Si Si O O O O O O Si Si O Si O Si O O O O O Si Si O O O Si O O O Si O O Si O Si O O Si Si O O O O O Hf O O O Hf O O O O O O O O O Hf O Hf O O O O O O O Hf O O O O O Hf O Hf O O O Hf O Hf Hf Hf O O O Hf O Hf Hf O O O Hf Hf O Hf O Hf O O Hf O O O Hf O Hf Hf Hf O Hf O O O B O O B B O O O O Ce B O B O O O Ce O B O", "tags": "110000110001111101010001101100011000100010010101110001001001010101101000212111222211222212122122111221111212222212121111211221222122111112122111111111111111111111111", "positions_angstrom": [[0.713, 5.075, 11.336], [0.735, 1.232, 9.404], [7.84, 9.416, 5.785], [8.157, 5.403, 7.574], [1.144, 0.239, 6.032], [3.814, 4.537, 5.772], [8.174, 9.176, 10.009], [6.774, 0.877, 9.834], [5.002, 1.686, 6.307], [2.759, 5.348, 6.735], [5.724, 2.92, 5.561], [4.681, 1.785, 12.724], [5.696, 8.965, 10.459], [4.695, 0.451, 13.666], [8.896, 4.488, 12.384], [5.701, 7.054, 12.344], [7.448, 3.324, 9.083], [9.616, 5.506, 11.357], [1.737, 1.59, 8.154], [10.174, 0.412, 14.837], [8.158, 5.497, 5.947], [0.932, 2.723, 5.834], [3.029, 6.828, 6.153], [9.148, 5.179, 9.854], [8.816, 8.6, 11.482], [9.995, 9.21, 8.837], [10.416, 8.507, 10.278], [1.115, 3.475, 11.447], [6.322, 9.556, 6.351], [4.019, 7.942, 6.769], [8.679, 4.283, 8.625], [5.223, 5.712, 10.139], [9.101, 7.005, 11.737], [1.177, 5.092, 6.634], [6.14, 9.698, 7.969], [0.122, 8.522, 5.789], [9.491, 1.371, 17.669], [4.744, 5.787, 8.631], [5.435, 4.437, 6.016], [9.903, 0.354, 8.887], [4.726, 5.943, 11.672], [5.652, 0.36, 5.691], [0.051, 3.935, 6.412], [4.785, 4.473, 12.345], [9.838, 3.474, 7.806], [5.075, 2.808, 10.311], [8.956, 8.503, 7.825], [1.361, 0.23, 10.584], [0.795, 9.435, 11.369], [6.188, 2.28, 9.244], [4.578, 7.365, 8.206], [5.369, 8.294, 5.937], [9.338, 4.465, 5.458], [5.916, 8.632, 12.038], [8.583, 6.984, 5.547], [2.973, 9.179, 6.678], [0.503, 2.645, 10.158], [1.333, 9.26, 6.636], [5.412, 1.902, 7.852], [9.901, 9.629, 12.251], [9.041, 8.372, 6.203], [4.866, 9.575, 12.798], [1.845, 1.586, 6.534], [7.476, 8.974, 12.436], [5.596, 4.886, 7.578], [4.313, 3.025, 11.739], [6.693, 9.802, 9.502], [3.397, 1.702, 6.124], [1.918, 8.556, 12.046], [3.217, 5.222, 8.318], [0.969, 8.95, 8.192], [6.674, 5.241, 5.317], [6.524, 8.348, 23.179], [2.032, 3.484, 16.387], [10.48, 6.61, 23.552], [4.257, 4.834, 17.919], [8.081, 6.818, 17.901], [0.939, 10.373, 18.659], [2.422, 10.106, 23.6], [5.227, 10.097, 23.549], [2.74, 4.85, 21.776], [10.521, 4.861, 21.589], [3.961, 10.059, 19.965], [6.07, 1.504, 17.389], [2.423, 6.6, 23.594], [7.996, 1.351, 21.788], [6.522, 1.349, 23.176], [7.668, 10.102, 23.606], [0.022, 4.644, 19.454], [10.527, 1.352, 21.592], [8.108, 10.122, 16.099], [10.472, 3.113, 23.543], [2.746, 1.351, 21.784], [3.257, 6.638, 11.685], [5.277, 8.342, 21.591], [7.999, 8.355, 21.795], [6.238, 10.095, 16.773], [4.127, 10.067, 16.405], [9.587, 6.598, 19.664], [5.27, 4.847, 21.583], [2.416, 3.105, 23.594], [3.479, 1.405, 18.21], [5.24, 1.431, 19.352], [9.338, 10.096, 20.034], [10.119, 10.256, 16.665], [10.529, 8.367, 21.6], [6.736, 8.164, 17.478], [7.993, 4.857, 21.783], [3.861, 6.6, 22.066], [7.664, 3.102, 23.594], [9.111, 6.605, 22.079], [1.273, 4.854, 23.172], [3.101, 6.576, 18.085], [5.276, 1.344, 21.588], [4.241, 8.266, 18.012], [5.226, 6.593, 23.544], [5.58, 8.295, 19.482], [9.227, 3.104, 19.934], [2.907, 9.866, 18.189], [0.025, 8.512, 19.442], [5.221, 3.1, 23.542], [8.936, 6.181, 16.17], [1.856, 8.062, 18.835], [1.278, 8.355, 23.182], [1.273, 1.354, 23.177], [4.208, 6.56, 19.931], [3.862, 10.101, 22.071], [7.668, 6.598, 23.604], [9.106, 3.106, 22.069], [9.61, 8.458, 17.681], [10.478, 10.113, 23.563], [3.857, 3.101, 22.065], [9.744, 4.526, 17.601], [6.526, 3.02, 19.41], [6.285, 10.151, 18.969], [10.296, 1.373, 19.5], [1.777, 5.214, 18.774], [6.518, 4.85, 23.171], [2.812, 3.335, 18.224], [9.115, 10.106, 22.083], [2.747, 8.353, 21.788], [5.649, 4.881, 19.431], [4.066, 3.207, 19.951], [6.806, 6.699, 19.67], [1.187, 2.838, 19.321], [9.825, 5.195, 16.352], [2.375, 5.015, 14.55], [8.047, 2.544, 15.42], [2.593, 7.463, 12.552], [3.022, 10.338, 15.612], [5.96, 0.401, 14.686], [7.005, 5.046, 17.822], [1.836, 10.102, 16.277], [2.696, 3.158, 11.539], [8.293, 0.771, 14.103], [2.561, 6.339, 14.865], [0.21, 2.932, 12.687], [9.339, 3.195, 12.568], [3.215, 0.34, 14.361], [0.254, 4.823, 15.437], [8.452, 2.185, 12.54], [7.747, 2.986, 17.358], [2.622, 7.32, 13.899], [1.561, 4.371, 15.489], [2.635, 6.711, 16.166]]}, "run_times": ["melt and quench of 2 cells with the learned potential PET-MAD, 64 runs (165 atoms): 2,127 to 4,550 s each on 4 vCPUs (AMD EPYC, Intel Xeon).", "r²SCAN relaxation, 126 runs (165 atoms): 375 to 9,217 s each on 16 vCPUs (AMD EPYC, Intel Xeon).", "HSE06 single point, 3 runs (165 atoms): 893 to 955 s each on 16 vCPUs (Intel Xeon).", "r²SCAN relaxation, with no result as it passed its time limit: 21,604 s on 16 vCPUs (Intel Xeon)."]}